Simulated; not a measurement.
{"formula": "NdEr3S6", "space_group": "P2_1/m", "property": "effective masses", "method": {"name": "r²SCAN without spin–orbit coupling or phonons, as the bare bands' conductivity masses, averaged over each edge's carriers at 300 K", "program": "Our DFT code and BoltzTraP2 26.3.1", "known_error": "We have no test with 4f electrons in the core, and in our tests against HSE06 with spin–orbit coupling, r²SCAN's mean masses were 8% off for the electrons of 12 semiconductors and 13% off for the holes of nine, which were mostly too light."}, "notes": ["A carrier's mass is the harmonic mean over directions.", "The distance to the next band is the least at one k-point, among the states within 0.1 eV of the edge.", "Real 4f levels, which are left out, can lie within the gap, and then take the place of a band edge.", "The remaining notes are on the crystal's structure and ground state.", "Nd and Er are calculated as trivalent, with their 4f electrons held in the core, so those moments and levels are left out. Their PAW files are pslibrary's, regenerated with an added f projector that was set by agreement with VASP.", "The gap in r²SCAN is typically 20 to 30% too narrow, by our tests."], "values": {"electron_mass_mₑ": 0.7, "electron_masses_by_direction_mₑ": {"along b": 0.4, "at 14° from the normal to the ab plane": 0.9, "at 14° from a": 1.5}, "electron_density_of_states_mass_mₑ": 0.8, "effective_density_of_conduction_states_at_300_K_per_cm3": 1.8e+19, "conduction_bottom_at": "Γ", "distance_to_the_next_conduction_band_eV": 0.62, "hole_mass_mₑ": 0.73, "hole_masses_by_direction_mₑ": {"at 3° from [10−1]": 0.34, "along b": 1.4, "at 4° from [101]": 2.0}, "hole_density_of_states_mass_mₑ": 0.98, "effective_density_of_valence_states_at_300_K_per_cm3": 2.4e+19, "valence_top_at": "Γ", "distance_to_the_next_valence_band_eV": 0.33}, "structure": {"cell": {"a": 10.992, "b": 3.952, "c": 11.262, "beta": 108.85}, "sites": [["Nd", "2e", 0.0492, 0.25, 0.1952], ["Er", "2e", 0.1614, 0.25, 0.5868], ["Er", "2e", 0.4412, 0.25, 0.3328], ["Er", "2e", 0.6801, 0.25, 0.0019], ["S", "2e", 0.1186, 0.25, 0.9635], ["S", "2e", 0.3944, 0.25, 0.5584], ["S", "2e", 0.4777, 0.25, 0.1117], ["S", "2e", 0.7343, 0.25, 0.7719], ["S", "2e", 0.8027, 0.25, 0.2513], ["S", "2e", 0.9182, 0.25, 0.5932]], "relaxed_in": "r²SCAN", "starting_structure": "a calculated one from the Materials Project"}, "ground_state": {"method": "r²SCAN", "program": "our DFT code", "energy_above_hull_meV_per_atom": 0, "magnetic_order_without_4f_moments": "none"}, "run_times": {"this_property": ["Our DFT code, r²SCAN single point with band energies, 6 runs (20 atoms, 24 k-points): from 13 s (bands at 39 k-points) to 45 s (bands at 320 k-points) on 16 vCPUs (AMD EPYC), summing to 2.7 min.", "BoltzTraP2, band interpolation and Boltzmann transport (20 atoms, 4 bands, 574 irreducible k-points): 18 s on 4 vCPUs (AMD EPYC).", "Together these used 44 vCPU-minutes."]}}